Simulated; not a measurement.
{"formula": "Mg8CoSn2", "space_group": "C2/m", "property": "relaxed structure and formation energy", "method": {"name": "r²SCAN", "program": "dft", "known_error": "On magnetic metals in our tests, it missed measured formation enthalpies by 0.08 eV per atom and volumes by 2% on average. Its competing phases and elements may have used any of our builds. Put on one zero, their energies agreed within 0.13 meV per atom in nine of ten, but about one magnetic run in fifty ended in another state."}, "notes": ["A learned potential took the relaxation's first steps, and DFT finished it. No distortion of lower symmetry was looked for, except any that an order of spins or orbitals brings, so the crystal may be unstable against one.", "The values with spin–orbit coupling rest on a further run, with no atom moved and the spins started along c. All the others leave it out.", "The hull is built from a list of measured and predicted phases of these elements, in the same method. Most of those were relaxed by a learned potential and then loosely by DFT, which in a few left the potential's cell as it was.", "In our tests the cohesive energies of 22 transition metals missed by 0.4 eV per atom on average, and a compound carries its elements' errors in proportion.", "The states at the Fermi level are averaged over about 0.1 eV.", "A label such as Mg1 counts that element's sites, in the structure's order.", "The formation energy is relative to hcp Mg, ferromagnetic fcc Co (lower in r²SCAN than its usual form) and grey Sn.", "Our list of phases has no other structure of this formula, so none was compared.", "r²SCAN puts the magnetic metals Cr, Fe and Co too low in energy beside many of their compounds, so one that has been made can seem unstable, most of all where that element is among its competing phases. In our tests, the formation energies of CoSb, Co₂P, Zr₂Co, HfCo₂, FeGe, FeSi and Cr₃Si lay about 0.1 to 0.2 eV per atom above measured ones, but those of Pt's alloys with Cr or Fe (CrPt₃, FePt, FePt₃ and Fe₃Pt) lay about as far below. r²SCAN puts grey tin, the reference for Sn, about 0.1 eV per atom too far below white tin, the metal (against the real difference in Mehl et al., arXiv:2010.07168). So a metal's formation energy can be about 0.1 eV too high for each Sn atom, as our fit to measured intermetallics also finds, with a wide scatter. That changes its energy above the hull only where elemental Sn is a competing phase.", "r²SCAN can give a metal moments that are too large, or that the real one lacks, and can choose the wrong order."], "structure": {"cell": {"a": 15.946, "b": 4.78, "c": 6.797, "beta": 114.95}, "sites": [["Mg", "4i", 0.1281, 0, 0.388], ["Mg", "4i", 0.1343, 0, 0.8844], ["Mg", "4i", 0.3203, 0, 0.8117], ["Mg", "4i", 0.4976, 0, 0.2236], ["Co", "2a", 0, 0, 0], ["Sn", "4i", 0.3199, 0, 0.3206]], "relaxed_in": "r²SCAN", "before_relaxation": {"source": "a calculated one from the Alexandria database", "space_group": "C2/m", "cell": {"a": 15.889, "b": 4.818, "c": 6.773, "beta": 114.42}, "sites": [["Mg", "4i", 0.1155, 0, 0.3923], ["Mg", "4i", 0.1371, 0, 0.8968], ["Mg", "4i", 0.3186, 0, 0.7899], ["Mg", "4i", 0.4923, 0, 0.2128], ["Co", "2a", 0, 0, 0], ["Sn", "4i", 0.3187, 0, 0.3201]]}}, "values": {"formation_energy_eV_per_atom": -0.029, "energy_above_hull_meV_per_atom": 113, "cohesive_energy_eV_per_atom": 2.3, "band_gap_eV": 0.0, "states_at_fermi_level_per_eV_per_atom": 0.39, "unenhanced_sommerfeld_coefficient_mJ_per_K2_per_mol_of_atoms": 0.91, "density_g_per_cm3": 3.47, "volume_Å3_per_atom": 21.35, "magnetic_order": "antiferromagnetic", "kind_of_order_is_decided_in_this_method": true, "net_moment_μB_per_formula_unit": 0.0, "formation_energy_with_spin_orbit_eV_per_atom": -0.03, "band_gap_with_spin_orbit_eV": 0.0, "states_at_fermi_level_with_spin_orbit_per_eV_per_atom": 0.39, "dimensions_of_bonding": 3, "is_polar": false, "nearest_neighbours_Å": {"Mg–Co": 2.57, "Mg–Sn": 2.99, "Mg–Mg": 3.01}, "neighbours": {"Mg1": "1 Co at 2.57 Å, 3 Sn (2 at 2.99 and 1 at 3.28 Å) and 6 Mg at 3.03 to 3.33 Å", "Mg2": "1 Co at 2.57 Å, 3 Sn (2 at 3.01 and 1 at 3.18 Å) and 6 Mg at 3.04 to 3.33 Å", "Mg3": "8 Mg at 3.01 to 3.20 Å and 4 Sn (2 at 3.13, 1 at 3.34 and 1 at 3.46 Å)", "Mg4": "2 Co at 2.84 Å, 7 Mg at 3.01 to 3.07 Å and 2 Sn at 3.17 and 3.23 Å", "Co": "8 Mg (4 at 2.57 and 4 at 2.84 Å) [distorted cube]", "Sn": "12 Mg at 2.99 to 3.46 Å [anticuboctahedron]"}, "lowest_mixture_of_other_formulas": [{"formula": "Mg2Sn", "space_group": "Fm-3m", "share_of_atoms": 0.545, "formation_energy_eV_per_atom": -0.26, "structure_is_from": "the Materials Project"}, {"formula": "Mg", "share_of_atoms": 0.364}, {"formula": "Co", "share_of_atoms": 0.091}], "energy_above_that_mixture_meV_per_atom": 113}, "run_times": {"relaxation_and_ground_state": ["The learned potential PET-OMat, first guess at the structure, which DFT may not use (11 atoms): 19 s on 4 vCPUs (AMD EPYC).", "r²SCAN single point, 2 runs (11 atoms): 15 s (144 k-points, light settings) and 20 s (48 k-points, spin-polarised) on 4 vCPUs.", "r²SCAN single point, 8 runs (spin-polarised, light settings): from 9 s (11 atoms, 144 k-points) to 21 s (22 atoms, 96 k-points) on 16 vCPUs (AMD EPYC), summing to 1.9 min.", "r²SCAN relaxation, 6 runs: from 16 s (11 atoms, 160 k-points, 7 steps) to 1.7 min (22 atoms, 96 k-points, spin-polarised, 10 steps) on 16 vCPUs (AMD EPYC), summing to 5.0 min.", "r²SCAN single point with band energies (22 atoms, 216 k-points, bands at 250 k-points, spin-polarised): 1.8 min on 16 vCPUs (AMD EPYC).", "r²SCAN single point with density of states (22 atoms, 48 k-points, 384-point k-mesh for the density of states, spin-polarised): 45 s on 16 vCPUs (AMD EPYC).", "r²SCAN+SOC single point with density of states (22 atoms, 48 k-points, 384-point k-mesh for the density of states): 4.7 min on 16 vCPUs (AMD EPYC).", "Together these used 3.8 vCPU-hours."]}}